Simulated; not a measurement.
{"formula": "ZrO2", "space_group": "Pbca", "property": "lattice thermal conductivity", "of": {"temperature_K": 300}, "method": {"name": "the phonons' Boltzmann equation with three-phonon, four-phonon and isotope scattering, and wave-like tunnelling between branches, on forces from r²SCAN", "program": "The DFT code, phono3py 4.13 and FourPhonon 1.3, with our own scripts for the force constants", "known_error": "In our test of r²SCAN near 300 K on 44 crystals that are bonded in three dimensions, it lay typically 13% above single crystals' measured values and 50% above polycrystals', and one in ten was off by a factor of 2."}, "notes": ["The conductivity is a mean over directions, for the perfect lattice as it is at 0 K, whether or not that survives to this temperature.", "The force constants were fitted to the forces in 58 randomly displaced supercells, with Born charges found by perturbation theory with r²SCAN.", "The strongest bonds set the cubic forces' share, which says little of a loosely held atom.", "The carriers' medians are weighted by the heat that each mode carries, and that of the free path needn't be the product of the other two. These medians follow whichever modes still carry the heat, so more scattering can raise them.", "Branches are counted from the lowest at each wavevector.", "The phonons' mesh has 315 wavevectors, and a listed mode's share of the heat is that of all its equivalent wavevectors together. The modes nearest Γ also stand for the longer waves that the mesh misses, so their shares, and those of the lowest frequencies, depend on the mesh.", "Tunnelling between branches is in the conductivity, and is left out of the shares of the heat and of the medians. Tunnelling isn't calculated again for any figure in grains, with one isotope or without four-phonon scattering.", "The grains' walls are taken to scatter every phonon.", "Wavevectors q are in the reciprocal axes of the conventional cell.", "The remaining notes are on the crystal's structure and ground state.", "The gap in r²SCAN is typically 20 to 30% too narrow, by our tests."], "structure": {"cell": {"a": 5.099, "b": 10.092, "c": 5.27}, "sites": [["Zr", "8c", 0.247, 0.1156, 0.0342], ["O", "8c", 0.0021, 0.0222, 0.7388], ["O", "8c", 0.1277, 0.7104, 0.3742]], "relaxed_in": "r²SCAN", "starting_structure": "a calculated one from the Materials Project"}, "values": {"conductivity_W_per_m_K": 11, "conductivity_by_axis_W_per_m_K": {"a": 12, "b": 9.4, "c": 12}, "isotopically_pure_conductivity_W_per_m_K": 11, "conductivity_in_100_nm_grains_W_per_m_K": 7.0, "lattice_thermal_diffusivity_mm2_per_s": 3.9, "isochoric_heat_capacity_MJ_per_m3_K": 2.77, "heat_carriers": {"median_free_path_nm": 46, "median_speed_km_per_s": 3.8, "median_lifetime_ps": 10, "percent_of_heat_capacity_that_carries_half_the_heat": 0.82}, "frequency_below_which_heat_is_carried_cm-1": {"50%": 85, "90%": 224}, "percent_of_heat_by_frequency_cm-1": {"0 to 50": 18, "50 to 100": 42, "100 to 150": 19, "150 to 200": 8, "200 to 250": 5, "250 to 300": 2, "300 to 350": 1, "350 to 400": 2, "over 400": 3}, "percent_of_heat_by_branch": {"1": 24, "2": 24, "3": 20, "4": 5, "5": 5, "6": 1, "7 to 72": 21}, "modes_that_carry_the_most_heat": [{"branch": 3, "at": "q = (1/9, 0, 0)", "equivalent_wavevectors": 2, "frequency_cm-1": 56, "speed_km_per_s": 7.5, "lifetime_ps": 36, "percent_of_heat": 3.3}, {"branch": 3, "at": "q = (0, 1/5, 0)", "equivalent_wavevectors": 2, "frequency_cm-1": 51, "speed_km_per_s": 7.5, "lifetime_ps": 42, "percent_of_heat": 3.3}, {"branch": 1, "at": "q = (1/9, 1/5, 0)", "equivalent_wavevectors": 4, "frequency_cm-1": 43, "speed_km_per_s": 4.2, "lifetime_ps": 66, "percent_of_heat": 3.2}, {"branch": 3, "at": "q = (0, 0, 1/7)", "equivalent_wavevectors": 2, "frequency_cm-1": 76, "speed_km_per_s": 8.1, "lifetime_ps": 20, "percent_of_heat": 2.8}, {"branch": 2, "at": "q = (1/9, 0, 1/7)", "equivalent_wavevectors": 4, "frequency_cm-1": 53, "speed_km_per_s": 4.3, "lifetime_ps": 42, "percent_of_heat": 2.5}, {"branch": 2, "at": "q = (1/9, 1/5, 1/7)", "equivalent_wavevectors": 8, "frequency_cm-1": 59, "speed_km_per_s": 4.2, "lifetime_ps": 26, "percent_of_heat": 2.5}, {"branch": 2, "at": "q = (0, 1/5, 1/7)", "equivalent_wavevectors": 4, "frequency_cm-1": 47, "speed_km_per_s": 3.9, "lifetime_ps": 44, "percent_of_heat": 2.2}, {"branch": 1, "at": "q = (1/9, 1/5, 1/7)", "equivalent_wavevectors": 8, "frequency_cm-1": 54, "speed_km_per_s": 3.8, "lifetime_ps": 28, "percent_of_heat": 2.2}], "heat_capacity_weighted_anharmonic_linewidth_percent_of_frequency": 1.7, "cubic_forces_at_classical_thermal_displacements_percent_of_harmonic": 12, "four_phonon_percent_of_heat_carrying_phonons_scattering": 2, "tunnelling_percent_of_conductivity": 6}, "measured": ["Measured on ZrO2 (phase not stated): thermal conductivity 0.0195 W/(cm K), or 1.95 W/(m K) (ceramic, 298 K).", "Measured on ZrO2 (phase not stated): thermal conductivity 2 W/(m K) (typical value).", "Measured on ZrO2 (cubic, Fm-3m): thermal conductivity 2 W/(m K) (ceramic).", "Measured on ZrO2 (fluorite, Fm-3m): thermal conductivity 2.1 W/(m K).", "Measured on ZrO2 (phase not stated): thermal conductivity 1.97 W/(m K).", "Measured on ZrO2 (phase not stated): thermal conductivity 2 W/(m K) (273 to 1473 K).", "Measured on ZrO2 (phase not stated): thermal conductivity 0.0209 W/(cm K), or 2.09 W/(m K)."], "ground_state": {"method": "r²SCAN", "program": "dft", "energy_above_hull_meV_per_atom": 13, "magnetic_order": "none"}, "notes_on_the_results": {"notes": ["The conductivity would be 2% higher without four-phonon scattering, and unchanged in the relaxation-time approximation.", "Our own correction for the longest sound waves, which phono3py's mesh samples poorly, gives 14% of the conductivity.", "A separate calculation of its harmonic spectrum, by frozen waves, found no imaginary mode at its own wavevectors.", "The remaining notes are on the crystal's structure and ground state.", "The crystal lies 13 meV per atom above another structure of this formula, a measured one (COD 2300296) in space group P2_1/c."]}, "run_times": {"this_property": ["Drawing of randomly displaced supercells: 2 s on 4 vCPUs (AMD EPYC).", "r²SCAN single point, 62 runs: from 8 s (96 atoms, 4 k-points) to 29 s (120 atoms, 2×2×2 k-mesh) on 16 vCPUs, summing to 17 min.", "r²SCAN DFPT permittivity and Born charges with their ground state (24 atoms, 48 k-points, further k-points of its own for the field's response): 17 s on 16 vCPUs (AMD EPYC).", "phono3py and FourPhonon, phonon Boltzmann transport with three-phonon scattering and randomly sampled four-phonon processes, after a fit of force constants to given forces (24 atoms, 315 three-phonon q-points): 4.5 min on 16 vCPUs (AMD EPYC).", "Together these used 5.8 vCPU-hours."]}}